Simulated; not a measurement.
{"formula": "CrPaSe4", "space_group": "C2/c", "property": "relaxed structure and formation energy", "method": {"name": "r²SCAN", "program": "dft", "known_error": "On compounds of Pa to Cm in our tests, with or without rVV10, it missed over 50 measured formation enthalpies by 0.07 to 0.08 eV per atom and 147 volumes by 2.2% on average. Its competing phases and elements may have used any of our builds. Put on one zero, their energies agreed within 0.13 meV per atom in nine of ten, but about one magnetic run in fifty ended in another state."}, "notes": ["A learned potential took the relaxation's first steps, and DFT finished it. No distortion of lower symmetry was looked for, except any that an order of spins or orbitals brings, so the crystal may be unstable against one.", "The values with spin–orbit coupling rest on a further run, with no atom moved and the spins started along c. All the others leave it out. With Pa to Cm we haven't tested the coupling's effect on the formation energy against measurement, and it can differ much between functionals and between programs.", "The hull is built from a list of measured and predicted phases of these elements, in the same method. Most of those were relaxed by a learned potential and then loosely by DFT, which in a few left the potential's cell as it was.", "In our tests the cohesive energies of 22 transition metals missed by 0.4 eV per atom on average, and a compound carries its elements' errors in proportion.", "In our tests the cohesive energies of Th to Cm missed by up to 1 eV per atom.", "A label such as Se1 counts that element's sites, in the structure's order.", "Our list of phases has no other structure of this formula, so none was compared.", "Few compounds of Pa have been made, so a missing competing phase is likelier than usual.", "Protactinium has no stable isotope, so this crystal is radioactive.", "r²SCAN can choose the wrong magnetic order, or give one to a crystal that really has none."], "caution": "Some of these results are doubtful; see the notes after them.", "structure": {"cell": {"a": 8.148, "b": 13.519, "c": 6.403, "beta": 127.12}, "sites": [["Cr", "4e", 0, 0.0741, 0.25], ["Pa", "4e", 0, 0.6358, 0.25], ["Se", "8f", 0.1456, 0.2137, 0.1468], ["Se", "8f", 0.2505, 0.036, 0.7354]], "relaxed_in": "r²SCAN", "before_relaxation": {"source": "a calculated one from the Alexandria database", "space_group": "C2/c", "cell": {"a": 8.119, "b": 13.546, "c": 6.427, "beta": 127.05}, "sites": [["Cr", "4e", 0, 0.0743, 0.25], ["Pa", "4e", 0, 0.6357, 0.25], ["Se", "8f", 0.1405, 0.2143, 0.1415], ["Se", "8f", 0.2494, 0.0359, 0.7339]]}}, "values": {"formation_energy_eV_per_atom": -1.178, "energy_above_hull_meV_per_atom": 44, "cohesive_energy_eV_per_atom": 4.51, "band_gap_eV": 0.44, "gap_is_direct": false, "least_direct_gap_eV": 0.49, "density_g_per_cm3": 7.07, "volume_Å3_per_atom": 23.43, "magnetic_order": "ferromagnetic", "kind_of_order_is_decided_in_this_method": true, "net_moment_μB_per_formula_unit": 3.0, "formation_energy_with_spin_orbit_eV_per_atom": -1.187, "band_gap_with_spin_orbit_eV": 0.43, "dimensions_of_bonding": 3, "is_polar": false, "nearest_neighbours_Å": {"Cr–Se": 2.52, "Pa–Se": 2.75}, "neighbours": {"Cr": "6 Se (2 at 2.52, 2 at 2.54 and 2 at 2.57 Å)", "Pa": "8 Se at 2.75 to 3.05 Å", "Se1": "1 Cr at 2.52 Å and 2 Pa at 2.75 and 2.89 Å", "Se2": "2 Cr at 2.54 and 2.57 Å (95° apart) and 2 Pa at 2.95 and 3.05 Å"}, "shortest_distances_of_other_pairs_Å": {"Cr–Cr": 3.78}, "lowest_mixture_of_other_formulas": [{"formula": "Pa2Se5", "space_group": "C2/c", "share_of_atoms": 0.583, "formation_energy_eV_per_atom": -1.499, "structure_is_from": "Alexandria"}, {"formula": "Cr2Se3", "space_group": "R-3", "share_of_atoms": 0.417, "formation_energy_eV_per_atom": -0.834, "structure_is_from": "the Materials Project"}], "energy_above_that_mixture_meV_per_atom": 44}, "notes_on_the_results": {"notes": ["Through its 6 Se, Cr shares edges with 2 Cr and 4 Pa, and corners with 4 Pa. Through its 8 Se, Pa shares edges with 4 Cr and 4 Pa, and corners with 4 Cr.", "The formation energy is relative to antiferromagnetic bcc Cr, tetragonal Pa and trigonal Se.", "The gap depends on the magnetic order: on the k-points of the final runs in r²SCAN, an order with opposed spins at +6.1 meV per Cr has a gap about 0.3 eV wider than the given order's.", "The band gap is indirect, from a point near k = (0.1, 0, 0.32) to a point near k = (0.01, 1, −0.39). Both edges of the gap belong to the majority spin. The least direct gap within one spin lies at a point near k = (0.14, 0, 0.29). Here k is in the reciprocal axes of the conventional cell.", "Spin–orbit coupling changes the gap by at most a third, and on average narrows the direct gaps by under a third of the least one, so the bands are taken not to be inverted by it.", "Without a U, the gap in r²SCAN of a compound with moments on an open d shell can be several times too narrow."]}, "run_times": {"relaxation_and_ground_state": ["The learned potential PET-OMat, first guess at the structure, which DFT may not use (12 atoms): 8 s on 4 vCPUs (Intel Xeon).", "r²SCAN single point, 6 runs (12 atoms): from 19 s (75 k-points, light settings) to 48 s (75 k-points, spin-polarised, light settings) on 4 vCPUs (Intel Xeon), summing to 3.1 min.", "r²SCAN single point, 14 runs (spin-polarised): from 12 s (12 atoms, 96 k-points, light settings) to 2.5 min (48 atoms, 48 k-points) on 16 vCPUs (Intel Xeon), summing to 10 min.", "r²SCAN relaxation (12 atoms, 75 k-points, spin-polarised, 6 steps): 47 s on 16 vCPUs (Intel Xeon).", "r²SCAN single point with band energies, 4 runs (12 atoms, spin-polarised): from 31 s (192 k-points, bands at 30 k-points) to 50 s (192 k-points, bands at 156 k-points) on 16 vCPUs (Intel Xeon), summing to 2.6 min.", "r²SCAN+SOC single point with band energies, 2 runs (12 atoms, 40 k-points): 48 s (bands at 21 k-points) and 52 s (with a search for the band edges over many further k-points) on 16 vCPUs (Intel Xeon).", "Together these used 4.2 vCPU-hours."]}}